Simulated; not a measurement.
{"formula": "Sc2RuAg2", "space_group": "I4/mmm", "property": "optical response and colour of a metal", "method": {"name": "r²SCAN", "program": "dft", "known_error": "In our tests on 21 metals, its reflectance near 633 nm missed the measured one by 4 percentage points in the median, but by 19 to 28 in copper, TiN and AuAl₂, and in an earlier test by 38 in VN."}, "notes": ["The spectrum is that of independent particles, without local fields or spin–orbit coupling. The free electrons' damping isn't calculated, but taken as 0.1 eV. The transitions between bands are smeared by 0.1 eV, and their lifetimes, which would smooth peaks and dips, are left out.", "A reflectance is a flat surface's at normal incidence, and the colour is that of its mirror reflection in daylight. They and ε are means over polarisations. The film is free-standing and has that mean ε, and the sunlight is AM1.5G. The sphere is far smaller than the wavelength, and a value for a range is a mean over photon energy.", "r²SCAN puts the filled d bands of Ag too high, so any transitions from them begin too low, in a true metal by some tenths of an eV.", "The lowest plasmon is taken as the first energy at which ε₁ rises through zero with an ε₂ under 2, or under 5 if that zero is sharp. The strongest peak of energy loss can lie far higher. Over 8 eV ε₁ often grazes zero, so the plasmon can be many eV wide, and another zero could have counted. Its energy hasn't been tested against measurement."], "values": {"unscreened_plasma_energy_of_free_electrons_eV": 4.01, "least_unscreened_plasma_energy_over_polarisations_eV": 3.38, "polarisation_of_plasmon_and_onset": "along c", "lowest_plasmon_eV": 10.69, "interband_onset_eV": null, "reflectance_percent": {"450 nm": 47, "550 nm": 46, "633 nm": 51, "650 nm": 53}, "permittivity_at_633_nm": {"ε1": 0.87, "ε2": 16}, "interband_ε2": {"0.5 eV": 57, "0.75 eV": 35, "1 eV": 33, "1.25 eV": 28, "1.5 eV": 21, "2 eV": 15, "3 eV": 13, "5 eV": 7.7}, "colour_CIELAB": {"L*": 74, "a*": 3, "b*": 0, "C*": 3}, "sunlight_absorbed_by_an_opaque_piece_percent": 44, "daylight_through_a_10_nm_film_percent": 29, "width_of_hyperbolic_range_eV": 0.0, "absorption_of_a_small_sphere_in_water_um2_per_um3": {"400 to 700 nm": 17, "700 to 1350 nm": 5.7}, "mean_interband_ε2_from_800_to_2500_nm": 33}, "structure": {"cell": {"a": 3.32, "c": 16.092}, "sites": [["Sc", "4e", 0, 0, 0.4065], ["Ru", "2a", 0, 0, 0], ["Ag", "4e", 0, 0, 0.2007]], "relaxed_in": "r²SCAN", "starting_structure": "a guess, made by putting other elements into another crystal's structure, and relaxing or resizing it with learned potentials"}, "ground_state": {"method": "r²SCAN", "program": "dft", "energy_above_hull_meV_per_atom": 0, "magnetic_order": "none"}, "notes_on_the_results": {"notes": ["The free electrons' plasma energy is 4.01 eV (3.4 across c and 5.0 along c). The plasmon is given for light polarised along c, where the crystal conducts best. That polarisation's ε₁ first rises through zero at 2.11 eV, but with an ε₂ of 7.6 that is too damped to count as a plasmon. The lowest zero that is sharp, or has little loss, is the plasmon at 10.69 eV.", "Up to 8 eV, the mean ε₂ of the transitions between bands has a local peak of 15 at 3.9 eV. For light polarised along c, the ε₂ of the transitions between bands is already over 1 at 0.3 eV, the lowest energy that is looked at, so no onset is given. A clear window, in which it stays under 1 just above the plasmon, is looked for only where the plasmon lies under 5 eV.", "At 633 nm, by axis, ε is 3.5 + 20i across c and −4.3 + 8.1i along c. Depending on the polarisation, it reflects 51% across c and 53% along c, a contrast of 2 points.", "The absorption of a small sphere of it in water has no strong, clear peak between 0.5 and 5 eV, but rises to 69 μm² per μm³ by 5 eV. The sphere's plasmon needs ε₁ near −3.5 and a small ε₂.", "From 0.60 eV to 1.26 eV, ε₁ is negative for one polarisation and positive for another, and that is the widest of several such stretches. But to count as hyperbolic it has to be larger in size than ε₂ in both, and no such range is 0.05 eV wide. Within that stretch it comes nearest at 0.76 eV, where ε is 13 + 40i across c and −43 + 37i along c."]}, "run_times": {"this_property": ["r²SCAN single point with independent-particle optics (5 atoms, 675 k-points, 42 empty bands): 4.0 min on 4 vCPUs (AMD EPYC)."]}}